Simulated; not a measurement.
{"material": "amorphous SiO₂/largely crystalline HfO₂ with an oxide layer of 75% W and 25% Lu", "family": "dipole layers between amorphous silica and largely crystalline hafnia", "design": {"dopant": "Lu", "codopant": "W", "share": 75}, "added_cations_1e14_per_cm2": {"Lu": 1.81, "W": 5.44}, "method": "Learned potentials made this structure. NEP89 quenched the two films, and PET-MAD relaxed them, and then, with every mass set to 25 u, melted the middle of the stack at 5000 K, held it at 3200 K for 4.5 ps, cooled it to 1400 K in 9 ps and then to 100 K, and relaxed it. r²SCAN at 500 eV (PAW, Γ point, dipole correction) then relaxed it for up to 12 steps, towards 0.12 eV/Å. Atoms tagged 0 stayed where the potentials put them, and those tagged 2 moved as one body. The undoped stacks' and crystalline oxides' values were calculated beforehand in the DFT code, with the same PAW files. A threshold shift is the vacuum step of a blank, which is the same stack with a layer of HfO₂, less this stack's.", "check_against_measurements": "This method missed its check: for six elements, differences between mean shifts were 0.32 V off, where 0.25 was allowed and predicting no change gives 0.44. That supports a large change's direction, and not its size. The other quantities are unchecked. No measured shift was compared for Lu. No measured shift was compared for W.", "limits": "There is no silicon channel, gate metal or fixed charge, and the layer was put at the interface by hand. The potentials have no explicit long-range electrostatics. PET-MAD's energies favour large dipoles more than r²SCAN's do, so it probably exaggerates differences between layers. The slab's free faces can set its gap. The melt's height is fixed by an assumed volume for each oxide, which the added thickness mostly repeats.", "note": "This is one small glass. Its step scatters from glass to glass by 0.6 to 1.2 V, depending on the layer, so only the mean of many is a prediction. A state's shares are as the DFT code divides it among the atoms, and another division would give other shares.", "zero_of_the_shifts": "The blank only adds HfO₂ to HfO₂, which should shift nothing, yet its vacuum step lies 0.26 ± 0.05 V from that of the stack with no layer, for an unknown cause. So the zero of these shifts is unsure by about that much, and those from the blank were mostly more negative than the measured ones. This layer's mean shift is negative from the blank and positive from the stack with no layer, so the calculation doesn't show which way it moves a threshold.", "threshold_shift_of_all_cells_V": {"mean": -0.038, "standard_error": 0.074, "cells": 126, "mean_from_the_stack_with_no_layer": 0.243}, "r2SCAN": {"vacuum_step_hafnia_less_silica_eV": -1.262, "slab_gap_eV": 2.656, "highest_filled_state_shares": {"O": 0.95, "Si": 0.0, "Hf": 0.05, "W": 0.0, "Lu": 0.0}, "lowest_empty_state_shares": {"O": 0.38, "Si": 0.01, "Hf": 0.02, "W": 0.59, "Lu": 0.0}, "threshold_shift_V": -0.567, "largest_force_left_eV_per_angstrom": 0.12, "dopants": {"Lu": {"effective_coordination_number": 5.3, "oxygen_bond_angstrom": 2.19, "share_of_its_oxygens_on_Si": 0.22, "share_of_its_oxygens_on_Hf": 0.44}, "W": {"effective_coordination_number": 4.38, "oxygen_bond_angstrom": 1.826, "share_of_its_oxygens_on_Si": 0.22, "share_of_its_oxygens_on_Hf": 0.44}}, "Si_O_Si_bridges": 44, "oxygens_on_one_Si": 8, "O_O_bonds": 0}, "structure_from_the_learned_potentials": {"cell_angstrom": [10.5, 10.5, 30.0], "elements": "O O Si O O Si O O O O Si Si O Si O O Si Si Si O Si O O O Si Si O O O O Si Si O O O O Si O O O O O Si O Si Si O Si O O O O Si O O O O O O O O Si O Si Si Si O O Si O O O O O Hf O O O O O O Hf Hf Hf Hf O Hf Hf O O O O O O O Hf O Hf O O O O O O Hf O Hf Hf O O Hf O Hf O O O O O Hf Hf Hf O O Hf O O O Hf O O O Hf Hf O O Hf O O O O Hf Hf O O O O W O O O O Lu O O O O W O O O W O O O O O W W Lu O O W O", "tags": "10011100110111100111001010010100011010000001010000110001011001111111010121122121211112211111222221211221122211222122111111112222111221221211222211111111111111111111111111111", "positions_angstrom": [[8.935, 7.684, 11.574], [4.109, 6.675, 7.266], [1.584, 4.051, 7.789], [9.245, 10.341, 11.774], [7.534, 6.414, 13.475], [9.795, 4.292, 13.573], [2.352, 7.379, 5.513], [8.678, 5.124, 7.406], [2.665, 1.959, 9.79], [8.834, 3.558, 9.544], [1.629, 8.667, 6.234], [8.964, 7.078, 13.061], [9.252, 4.169, 15.164], [1.716, 8.647, 9.429], [6.692, 9.945, 11.615], [1.655, 8.47, 7.86], [7.398, 9.168, 8.322], [3.536, 7.313, 11.263], [7.802, 0.57, 11.974], [2.615, 3.705, 11.88], [3.836, 0.393, 6.091], [2.869, 3.189, 7.321], [2.474, 7.151, 12.422], [0.127, 3.354, 7.625], [2.248, 3.628, 13.461], [7.943, 5.652, 6.042], [7.91, 9.407, 5.222], [0.246, 8.798, 10.098], [6.96, 10.434, 7.402], [2.626, 7.422, 9.92], [5.672, 6.67, 7.686], [6.789, 10.482, 5.781], [5.194, 10.15, 5.541], [2.491, 10.019, 9.668], [4.388, 8.687, 11.447], [5.534, 3.272, 6.448], [9.312, 9.05, 10.763], [0.074, 8.82, 5.746], [6.182, 8.06, 8.382], [6.534, 6.389, 6.355], [7.602, 4.289, 5.17], [2.514, 9.981, 5.839], [3.943, 3.288, 6.092], [4.792, 0.518, 10.244], [9.007, 8.393, 5.948], [5.089, 10.101, 11.542], [3.984, 0.674, 7.697], [2.973, 6.073, 6.26], [8.116, 2.613, 7.073], [3.692, 1.853, 5.337], [8.828, 3.816, 12.357], [1.836, 4.332, 9.389], [9.042, 3.619, 7.921], [3.614, 4.779, 5.438], [7.008, 1.477, 5.137], [4.697, 6.18, 10.978], [8.846, 6.849, 5.395], [0.624, 3.417, 13.491], [6.786, 4.484, 10.916], [8.65, 8.45, 7.546], [5.913, 5.393, 8.654], [3.5, 0.689, 9.269], [7.62, 1.906, 11.104], [8.038, 3.466, 10.967], [2.864, 3.47, 10.309], [5.446, 4.994, 10.166], [10.05, 5.893, 13.31], [4.42, 3.775, 9.998], [7.038, 2.917, 5.907], [8.153, 9.457, 9.696], [1.665, 5.462, 7.011], [9.8, 10.424, 15.794], [0.416, 5.94, 24.857], [7.079, 2.298, 20.53], [0.394, 3.11, 19.603], [8.056, 7.682, 22.848], [5.336, 0.686, 23.043], [5.882, 5.61, 16.03], [8.1, 2.43, 24.802], [1.317, 9.163, 20.894], [0.411, 2.441, 24.862], [9.876, 7.663, 20.579], [5.994, 6.069, 18.0], [7.935, 4.222, 20.697], [4.015, 9.374, 17.536], [0.409, 9.443, 24.863], [6.808, 4.181, 24.43], [2.768, 7.687, 20.738], [1.064, 6.862, 19.809], [3.141, 8.193, 18.872], [4.194, 5.393, 18.348], [0.276, 8.92, 17.58], [8.056, 4.179, 22.844], [8.1, 9.427, 24.808], [5.335, 4.186, 23.04], [1.558, 7.692, 24.434], [0.086, 0.688, 23.046], [8.492, 0.716, 20.651], [2.806, 7.698, 22.847], [4.18, 2.378, 21.074], [9.353, 9.523, 21.264], [8.056, 0.678, 22.85], [5.335, 7.689, 23.042], [3.897, 5.975, 21.129], [0.367, 0.609, 17.488], [0.084, 7.691, 23.047], [4.22, 2.437, 23.329], [6.807, 7.682, 24.432], [1.093, 1.618, 15.769], [2.13, 3.943, 19.739], [1.556, 0.691, 24.437], [8.105, 5.926, 24.803], [9.471, 2.436, 23.331], [3.624, 0.338, 19.231], [5.659, 2.434, 24.857], [2.852, 9.443, 24.807], [8.907, 0.299, 18.646], [9.585, 2.516, 21.131], [4.042, 4.312, 20.023], [7.466, 9.281, 18.365], [5.372, 1.123, 19.955], [6.406, 8.912, 14.41], [10.377, 2.681, 17.67], [2.39, 0.274, 20.801], [2.807, 4.189, 22.844], [2.857, 5.941, 24.798], [2.854, 2.444, 24.805], [9.473, 5.935, 23.33], [5.79, 8.077, 17.998], [0.968, 1.167, 19.509], [9.225, 5.869, 21.239], [9.469, 9.438, 23.334], [6.805, 0.681, 24.434], [3.913, 9.414, 21.263], [5.663, 5.935, 24.854], [4.224, 5.938, 23.325], [8.431, 7.848, 19.287], [0.085, 4.186, 23.046], [8.273, 8.269, 16.658], [6.817, 10.158, 20.216], [1.561, 4.189, 24.432], [4.219, 9.438, 23.332], [5.658, 9.434, 24.86], [2.806, 0.695, 22.85], [9.267, 8.297, 14.095], [4.794, 0.304, 13.016], [2.522, 0.75, 15.122], [5.28, 2.66, 18.528], [2.898, 2.176, 14.0], [5.8, 0.26, 18.012], [4.659, 6.951, 13.904], [1.622, 7.167, 17.652], [7.781, 2.882, 17.178], [6.373, 5.052, 19.803], [5.562, 4.323, 13.519], [8.009, 5.496, 17.347], [9.813, 8.645, 15.859], [7.431, 0.919, 13.531], [0.659, 7.38, 15.61], [9.203, 4.21, 19.147], [9.319, 4.33, 17.067], [1.889, 9.931, 14.229], [2.615, 4.866, 14.384], [6.994, 0.499, 16.025], [2.342, 0.041, 17.013], [4.372, 0.069, 15.584], [6.256, 1.995, 17.048], [6.029, 0.052, 14.467], [2.53, 6.947, 14.433], [5.391, 2.592, 15.701], [3.242, 7.922, 16.36], [5.942, 5.818, 14.233], [0.252, 5.337, 17.252]]}, "structure_after_r2SCAN": {"cell_angstrom": [10.5, 10.5, 30.0], "elements": "O O Si O O Si O O O O Si Si O Si O O Si Si Si O Si O O O Si Si O O O O Si Si O O O O Si O O O O O Si O Si Si O Si O O O O Si O O O O O O O O Si O Si Si Si O O Si O O O O O Hf O O O O O O Hf Hf Hf Hf O Hf Hf O O O O O O O Hf O Hf O O O O O O Hf O Hf Hf O O Hf O Hf O O O O O Hf Hf Hf O O Hf O O O Hf O O O Hf Hf O O Hf O O O O Hf Hf O O O O W O O O O Lu O O O O W O O O W O O O O O W W Lu O O W O", "tags": "10011100110111100111001010010100011010000001010000110001011001111111010121122121211112211111222221211221122211222122111111112222111221221211222211111111111111111111111111111", "positions_angstrom": [[8.93, 7.605, 11.52], [4.109, 6.675, 7.266], [1.584, 4.051, 7.789], [9.26, 10.26, 11.775], [7.49, 6.343, 13.382], [9.777, 4.196, 13.544], [2.352, 7.379, 5.513], [8.678, 5.124, 7.406], [2.668, 1.938, 9.792], [8.841, 3.548, 9.539], [1.629, 8.667, 6.234], [8.933, 6.992, 13.004], [9.223, 4.054, 15.126], [1.737, 8.623, 9.425], [6.686, 9.879, 11.61], [1.655, 8.47, 7.86], [7.398, 9.168, 8.322], [3.555, 7.268, 11.234], [7.82, 0.5, 11.924], [2.62, 3.698, 11.863], [3.836, 0.393, 6.091], [2.869, 3.189, 7.321], [2.463, 7.078, 12.36], [0.127, 3.354, 7.625], [2.24, 3.586, 13.435], [7.943, 5.652, 6.042], [7.91, 9.407, 5.222], [0.27, 8.741, 10.102], [6.96, 10.434, 7.402], [2.681, 7.405, 9.873], [5.672, 6.67, 7.686], [6.789, 10.482, 5.781], [5.194, 10.15, 5.541], [2.489, 10.005, 9.678], [4.383, 8.648, 11.463], [5.534, 3.272, 6.448], [9.326, 8.987, 10.744], [0.074, 8.82, 5.746], [6.182, 8.06, 8.382], [6.534, 6.389, 6.355], [7.602, 4.289, 5.17], [2.514, 9.981, 5.839], [3.943, 3.288, 6.092], [4.803, 0.476, 10.223], [9.007, 8.393, 5.948], [5.086, 10.06, 11.521], [3.984, 0.674, 7.697], [2.973, 6.073, 6.26], [8.116, 2.613, 7.073], [3.692, 1.853, 5.337], [8.807, 3.696, 12.344], [1.824, 4.32, 9.39], [9.042, 3.619, 7.921], [3.614, 4.779, 5.438], [7.008, 1.477, 5.137], [4.732, 6.149, 10.984], [8.846, 6.849, 5.395], [0.622, 3.347, 13.459], [6.766, 4.392, 10.908], [8.65, 8.45, 7.546], [5.913, 5.393, 8.654], [3.501, 0.67, 9.265], [7.643, 1.813, 11.017], [8.028, 3.388, 10.941], [2.857, 3.454, 10.295], [5.453, 4.958, 10.152], [10.004, 5.798, 13.266], [4.404, 3.765, 9.961], [7.038, 2.917, 5.907], [8.166, 9.439, 9.694], [1.665, 5.462, 7.011], [9.802, 10.351, 15.719], [0.387, 5.766, 24.803], [7.073, 2.134, 20.495], [0.39, 2.966, 19.53], [8.027, 7.507, 22.794], [5.306, 0.512, 22.99], [5.949, 5.582, 15.99], [8.071, 2.256, 24.749], [1.313, 8.996, 20.841], [0.381, 2.266, 24.808], [9.88, 7.504, 20.546], [6.033, 5.979, 17.978], [7.941, 4.063, 20.647], [4.016, 9.276, 17.502], [0.38, 9.269, 24.81], [6.779, 4.007, 24.376], [2.78, 7.508, 20.671], [1.066, 6.707, 19.75], [3.136, 8.06, 18.815], [4.25, 5.256, 18.285], [0.261, 8.836, 17.517], [8.027, 4.005, 22.791], [8.071, 9.252, 24.755], [5.306, 4.012, 22.986], [1.529, 7.517, 24.381], [0.056, 0.514, 22.992], [8.494, 0.565, 20.608], [2.777, 7.523, 22.794], [4.129, 2.179, 21.068], [9.344, 9.36, 21.211], [8.027, 0.504, 22.796], [5.306, 7.515, 22.988], [3.894, 5.796, 21.058], [0.384, 0.504, 17.407], [0.054, 7.517, 22.994], [4.191, 2.263, 23.275], [6.777, 7.508, 24.379], [1.134, 1.544, 15.738], [2.141, 3.778, 19.629], [1.527, 0.517, 24.384], [8.076, 5.751, 24.749], [9.442, 2.261, 23.278], [3.626, 0.166, 19.185], [5.63, 2.26, 24.803], [2.822, 9.268, 24.754], [8.896, 0.161, 18.619], [9.599, 2.358, 21.067], [4.051, 4.126, 19.92], [7.464, 9.145, 18.384], [5.358, 0.94, 19.983], [6.452, 8.891, 14.407], [10.306, 2.544, 17.609], [2.368, 0.111, 20.747], [2.778, 4.015, 22.79], [2.827, 5.767, 24.744], [2.825, 2.27, 24.752], [9.444, 5.761, 23.277], [5.782, 7.981, 17.979], [0.982, 1.032, 19.428], [9.22, 5.707, 21.188], [9.44, 9.264, 23.281], [6.776, 0.507, 24.381], [3.9, 9.255, 21.209], [5.634, 5.761, 24.8], [4.194, 5.764, 23.272], [8.436, 7.682, 19.242], [0.056, 4.012, 22.992], [8.24, 8.237, 16.615], [6.824, 9.99, 20.206], [1.532, 4.014, 24.379], [4.19, 9.264, 23.279], [5.629, 9.26, 24.807], [2.777, 0.521, 22.797], [9.232, 8.21, 14.04], [4.786, 0.288, 12.98], [2.566, 0.695, 15.067], [5.172, 2.561, 18.65], [2.905, 2.146, 13.96], [5.827, 0.205, 17.991], [4.642, 6.919, 13.903], [1.599, 7.066, 17.594], [7.616, 2.938, 17.193], [6.424, 4.929, 19.749], [5.483, 4.268, 13.518], [8.075, 5.471, 17.31], [9.78, 8.573, 15.796], [7.452, 0.889, 13.47], [0.607, 7.28, 15.569], [9.205, 4.081, 19.095], [9.315, 4.239, 17.028], [1.923, 9.888, 14.158], [2.584, 4.831, 14.358], [6.896, 0.664, 15.926], [2.356, -0.058, 16.944], [4.397, 0.022, 15.545], [6.112, 2.008, 17.087], [6.046, 0.03, 14.401], [2.497, 6.914, 14.38], [5.103, 2.706, 15.906], [3.214, 7.853, 16.307], [5.919, 5.767, 14.195], [0.28, 5.193, 17.198]]}, "run_times": ["melt and quench of 2 cells with the learned potential PET-MAD, 64 runs (173 atoms): 2,756 to 6,761 s each on 4 vCPUs (AMD EPYC, Intel Xeon).", "r²SCAN relaxation, 127 runs (173 atoms): 136 to 1,190 s each on 16 vCPUs (AMD EPYC, Intel Xeon).", "HSE06 single point, 4 runs (173 atoms): 491 to 932 s each on 16 vCPUs (AMD EPYC, Intel Xeon)."]}